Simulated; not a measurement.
{"formula": "FrCoO2", "space_group": "Cmcm", "property": "orbital make-up of the electronic states", "method": {"name": "r²SCAN+U (U = 2.3 eV on Co), with Löwdin's projections of the states", "program": "our DFT code", "known_error": "In our tests on eleven compounds of Cr to Ni, VASP's U, which acts on other orbitals than our DFT code's, gave the d states 1 to 9 points more of the valence edge, in one made the lowest empty state another band's, and moved the d states' centre up by up to 0.4 eV and the anion's p down by up to 0.6 in the five where those were compared, while another choice of orbitals often changes a share by 10 to 60% of itself."}, "notes": ["Our DFT code projects the states on free atoms' orbitals, made orthogonal by Löwdin's method, and our own script averages over energy, so counts and shares are approximate.", "A shell's centre is the mean energy of the middle 80% of its filled states, over all its element's atoms, and its marks are the means around their 10% and 90% points. Its count includes its share of the bonds, so a formally empty shell has one too.", "What a shell has below the lowest energy that is counted, as in the 2s bands of N, O and F, is left out, so its count can be short.", "Energies are from the valence-band top, and states are counted down to −12 eV. A shell may have gaps between its marks, so its centre is a mean and needn't be a level. Weight in a distant band can pull a mark far out, and the centre too.", "The U lowers the filled states of the shell that it acts on and raises the empty ones, so these figures depend on its size.", "The shares of the highest filled and the lowest empty state are means over any states that are degenerate with them. Those within 0.3 eV can differ, since a flatter band nearby can outweigh that state.", "The rest of the states lies in shells that aren't named, such as most elements' outer s, or in no orbital, as between the atoms. Most metals' empty p shells aren't projected on, so their neighbours' counts and shares take in part of that weight.", "The values leave out spin–orbit coupling.", "The remaining notes are on the crystal's structure and ground state.", "Nearly all the compounds of Fr from which the hull is built are copies of like elements' compounds, so a missing competing phase is likelier than usual.", "In our tests on oxides, the gap in r²SCAN with a U missed measured ones by 0.5 eV on average, and was about as often too wide as too narrow.", "r²SCAN+U can choose the wrong magnetic order, or give one to a crystal that really has none."], "caution": "The crystal's structure or ground state is in some doubt; see the notes after the results.", "values": {"filled_shells": {"Co 3d": {"electrons_per_atom": 7.0, "centre_eV": -3.37, "lower_mark_eV": -5.2, "upper_mark_eV": -0.8}, "O 2p": {"electrons_per_atom": 5.1, "centre_eV": -2.4, "lower_mark_eV": -5.2, "upper_mark_eV": -0.8}}, "shares_within_0.3_eV_of_the_valence_band_top_percent": {"Co 3d": 54, "O 2p": 42, "the rest": 4}, "shares_within_0.3_eV_of_the_conduction_band_bottom_percent": {"Co 3d": 50, "O 2p": 42, "the rest": 8}, "shares_of_the_highest_filled_state_percent": {"Co 3d": 55, "O 2p": 42, "the rest": 3}, "shares_of_the_lowest_empty_state_percent": {"Co 3d": 45, "O 2p": 43, "the rest": 12}}, "structure": {"cell": {"a": 5.51, "b": 12.431, "c": 5.454}, "sites": [["Fr", "4c", 0, 0.1851, 0.25], ["Co", "4c", 0, 0.4985, 0.25], ["O", "8f", 0, 0.4019, 0.5028]], "relaxed_in": "r²SCAN+U (U = 2.3 eV on Co)", "starting_structure": "a guess, made by putting other elements into another crystal's structure, with its cell estimated from like compounds, by learned potentials and a fit to DFT's volumes"}, "ground_state": {"method": "r²SCAN+U", "program": "our DFT code", "energy_above_hull_meV_per_atom": 17, "magnetic_order": "antiferromagnetic"}, "notes_on_the_results": {"notes": ["The remaining notes are on the crystal's structure and ground state.", "The crystal's relaxation began in space group C2/c with 8 atoms in the primitive cell, and ended within 0.03 Å of the higher symmetry of space group Cmcm.", "The crystal lies 17 meV per atom above another structure of this formula, one built by analogy with a form of CsCoO₂, in space group Cmce.", "The electrons with a U may settle in several states, and this is the lowest that a search found in this cell."]}, "run_times": {"this_property": ["Our DFT code, r²SCAN+U single point with density of states (8 atoms, 100 k-points, 990-point k-mesh for the density of states, spin-polarised): 2.2 min on 16 vCPUs (Intel Xeon)."]}}